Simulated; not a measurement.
{"formula": "CaZrP", "space_group": "P4/nmm", "property": "plasma frequency and Fermi velocity", "method": {"name": "r²SCAN", "program": "The DFT code and BoltzTraP2 26.3.1", "known_error": "In our tests on 28 metals, its plasma frequencies missed the measured ones by 13% in the median and were mostly too high, most of all in the magnets Fe and FeSn, at 1.7 and 2.6 times the measured."}, "notes": ["BoltzTraP2 interpolated the bands from 369 irreducible k-points. The sums over the Fermi surface are at 300 K, without spin–orbit coupling. The plasma frequency is Drude's, unscreened. All electrons are taken to have one mean free path λ, which isn't calculated. Correlations that make electrons heavier are left out."], "structure": {"origin_choice": 2, "cell": {"a": 4.137, "c": 7.745}, "sites": [["Ca", "2c", 0.25, 0.25, 0.3521], ["Zr", "2a", 0.75, 0.25, 0], ["P", "2c", 0.25, 0.25, 0.7496]], "relaxed_in": "r²SCAN", "starting_structure": "a calculated one from the Alexandria database"}, "values": {"plasma_frequency_eV": 3.03, "rms_fermi_velocity_1e5_m_per_s": 5.61, "resistivity_times_mean_free_path_1e-16_ohm_m2": 30.4, "lowest_plasma_frequency_eV": 0.76, "highest_plasma_frequency_eV": 3.67, "resistivity_times_mean_free_path_along_best_axis_1e-16_ohm_m2": 20.8, "resistivity_times_mean_free_path_along_worst_axis_1e-16_ohm_m2": 423}, "ground_state": {"method": "r²SCAN", "program": "dft", "energy_above_hull_meV_per_atom": 97, "magnetic_order": "none"}, "notes_on_the_results": {"notes": ["The plasma frequency is 3.67 eV in the ab plane and 0.76 along c, with a root mean square of 3.03. On their own k-mesh, these sums have 0.25 states per eV and atom at the Fermi level.", "The resistivity times λ is 20.8 × 10⁻¹⁶ Ω m² in the ab plane and 423 along c, with a harmonic mean of 30.4."]}, "run_times": {"this_property": ["r²SCAN single point with band energies, 2 runs (6 atoms, 384 k-points): 10 s (bands at 65 k-points) and 13 s (bands at 147 k-points) on 4 vCPUs (Intel Xeon).", "r²SCAN single point with band energies, 3 runs (6 atoms, 384 k-points): from 5 s to 8 s (both of those: bands at 320 k-points) on 16 vCPUs, summing to 20 s.", "BoltzTraP2, band interpolation and Boltzmann transport, 3 runs (6 atoms, 3 bands): from 3 s (65 irreducible k-points) to 4 s (369 irreducible k-points) on 4 vCPUs (AMD EPYC), summing to 10 s.", "Together these used 7.5 vCPU-minutes."]}}